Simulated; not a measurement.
{"formula": "K2CdPb", "space_group": "Cmcm", "property": "refractive index and optical absorption", "method": {"name": "r²SCAN with spin–orbit coupling, by independent particles, with the shift that would give HSE06's gap without the coupling, and without excitons, local fields or phonons", "program": "dft", "known_error": "In our tests it missed 15 measured gaps of compounds of Tl, Pb or Bi by 0.4 eV on average, mostly too low, and eight refractive indices were 4% too high."}, "notes": ["Each transition is smeared by 0.1 eV, which limits how well an onset is placed.", "The remaining notes are on the crystal's structure and ground state.", "A measured crystal that otherwise matches it is reported with a distortion to a lower symmetry, which the calculated one lacks.", "The ground state's two gaps alone don't show whether spin–orbit coupling has inverted the bands.", "Without spin–orbit coupling, the gap in r²SCAN of a compound of Pb, Bi or Po can be far wider than the real one, as it is in PbTe and Bi₂Te₃."], "values": {"refractive_index_at_long_wavelengths": 3.81, "electronic_permittivity": 14.5, "refractive_index_at_589_nm": 3.12, "refractive_index_at_589_nm_by_polarisation": {"along a": 2.26, "along b": 3.56, "along c": 3.43}, "birefringence_at_long_wavelengths": 0.933, "birefringence_at_589_nm": 1.301, "abbe_number": null, "onset_of_direct_absorption_at_1_per_μm_eV": 0.54, "onset_above_band_gap_eV": 0.21, "onset_of_direct_absorption_at_10_per_μm_eV": 1.18, "direct_absorption_at_589_nm_per_μm": 69, "efficiency_of_an_ideal_solar_cell_0.5_μm_thick_by_direct_absorption_percent": 6.2}, "structure": {"cell": {"a": 11.027, "b": 8.646, "c": 6.504}, "sites": [["K", "8g", 0.1736, 0.354, 0.25], ["Cd", "4a", 0, 0, 0], ["Pb", "4c", 0, 0.7285, 0.25]], "relaxed_in": "r²SCAN", "starting_structure": "a calculated one from the Alexandria database"}, "ground_state": {"method": "r²SCAN", "program": "dft", "energy_above_hull_meV_per_atom": 0, "magnetic_order": "none"}, "notes_on_the_results": {"notes": ["Every transition is moved up by 0.09 eV, which without the coupling would make the least direct gap 0.43 eV, as in HSE06. The coupling widens r²SCAN's least direct gap by 0.10 eV, to 0.45 eV, which the shift makes 0.53 eV. It widens r²SCAN's band gap by 0.12 eV, and the same change turns the 0.21 eV in HSE06 into 0.34 eV.", "Some polarisation reaches 1 per μm at 0.53 eV, and at 0.73 eV all of them do, a spread of 0.20 eV. By axis, it is first reached at 0.53 eV along a, 0.73 eV along b and 0.57 eV along c.", "Up to 8 eV, the mean ε₂, smoothed by 0.1 eV, has a peak of 22 at 1.9 eV.", "Light of 589 nm lies above the direct gap, so the index there is the real part of a complex one, which we haven't tested and which can change fast with the wavelength. The mean index doesn't rise from 656 nm to 486, where it is 4.04 and 2.15, so it has no Abbe number.", "Sunlight (AM1.5G) offers 68.2 mA/cm² above the band gap of 0.34 eV, of which a film 500 nm thick on a mirror, with no reflection at its front, absorbs 64.2 by direct transitions. With only the radiative loss of a perfect absorber with that gap, a film's efficiency would be 6.2%.", "Without the coupling, by the same functional and shift, absorption would reach 1 per μm at 0.50 eV, which is 0.29 eV above its band gap of 0.21 eV; the spread between polarisations would be 0.33 eV; at 589 nm the absorption would be 78 per μm and the index 3.05; a film's efficiency would be 1.7%.", "The onsets share the error of HSE06's gap. In our tests on 27 semiconductors to which it gave under 1 eV, HSE06 missed the measured gap by 0.2 eV on average."]}, "run_times": {"this_property": ["r²SCAN single point, 2 runs (8 atoms): 10 s (36 k-points) and 21 s (144 k-points) on 4 vCPUs (Intel Xeon).", "HSE06 single point with band energies, 2 runs (8 atoms, 60 k-points): 24 s (bands at 5 k-points) and 29 s (bands at 4 k-points) on 16 vCPUs (Intel Xeon).", "r²SCAN+SOC single point with band energies (8 atoms, 48 k-points, with a search for the band edges over many further k-points): 20 s on 16 vCPUs (Intel Xeon).", "r²SCAN+SOC ground state and band symmetries (8 atoms, 4×4×4 k-mesh): 68 s on 16 vCPUs (Intel Xeon).", "r²SCAN+SOC single point with independent-particle optics (8 atoms, 105 k-points, 2,835-point k-mesh for the optics, 210 bands): 8.8 min on 16 vCPUs (Intel Xeon).", "r²SCAN single point with independent-particle optics (8 atoms, 105 k-points, 2,835-point k-mesh for the optics, 105 bands): 52 s on 16 vCPUs (Intel Xeon).", "r²SCAN single point with independent-particle optics (8 atoms, 96 k-points, 24-point k-mesh for the optics, 105 bands, k·p interpolation between the k-points): 73 s on 4 vCPUs (Intel Xeon).", "Together these used 3.3 vCPU-hours."]}}